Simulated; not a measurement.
{"formula": "RbBe2UCl8", "space_group": "R-3", "property": "effective masses", "method": {"name": "r²SCAN+U without spin–orbit coupling or phonons, as the bare bands' conductivity masses, averaged over each edge's carriers at 300 K", "program": "The DFT code and BoltzTraP2 26.3.1"}, "notes": ["A carrier's mass is the harmonic mean over directions.", "The distance to the next band is the least at one k-point, among the states within 0.1 eV of the edge.", "A density-of-states mass is that of one band with both spins which would hold as many carriers.", "The moments are held in their order, which a real crystal may have lost at 300 K. Another order, even of nearly the same energy, can halve or double a heavy mass.", "Values are capped at 50 mₑ. A heavier mass is only rough, and the interpolation's noise can make it far too light.", "These masses can depend strongly on the U, and with the same U two codes differed by a quarter in one of our tests. Real carriers in such a crystal may hop as small polarons, which are left out.", "In reality an actinide's 5f bands are much changed by spin–orbit coupling and by correlation, which are left out, so the figures for any edge that is made of them are only a rough guide.", "Coordinates of k are in the reciprocal axes of the conventional cell.", "The remaining notes are on the crystal's structure and ground state.", "The ground state's moments on uranium are the spins alone, without the orbital moments that spin–orbit coupling brings. The real moments on uranium, and their order, may be quite different, or they may vanish.", "In our tests on UO₂, CeO₂ and CeF₃, the gap in r²SCAN+U was about 1 to 3 eV too narrow (against the measured gaps in Chen and Kaltsoyannis, J. Phys. Chem. C 126, 11426, 2022; Lukens et al., Chemical Science, 2023; and Itoh et al., Journal of Luminescence, 2009).", "With spin–orbit coupling a gap in r²SCAN+U is usually too narrow, so it needn't be nearer the real one than the gap without.", "r²SCAN+U can choose the wrong magnetic order, or give one to a crystal that really has none."], "caution": "Some of these results are doubtful; see the notes after them.", "values": {"electron_mass_mₑ": "over 50", "electron_masses_by_direction_mₑ": {"in the ab plane": 44, "along c": "over 50"}, "electron_density_of_states_mass_mₑ": 19, "effective_density_of_conduction_states_at_300_K_per_cm3": 2.1e+21, "conduction_bottom_at": "zone-boundary point k = (0.5, 0, 0.5)", "distance_to_the_next_conduction_band_of_its_spin_eV": 0.01, "distance_to_the_conduction_bottom_of_the_other_spin_eV": 0.72, "hole_mass_mₑ": "over 50", "hole_masses_by_direction_mₑ": {"in the ab plane": "over 50", "along c": "over 50"}, "hole_density_of_states_mass_mₑ": 29, "effective_density_of_valence_states_at_300_K_per_cm3": 3.9e+21, "valence_top_at": "zone-boundary point k = (0.5, 0, 0.5)", "distance_to_the_next_valence_band_of_its_spin_eV": 0.0, "distance_to_the_valence_top_of_the_other_spin_eV": 1.86}, "structure": {"cell": {"a": 6.259, "c": 27.881}, "sites": [["Rb", "3a", 0, 0, 0], ["Be", "6c", 0, 0, 0.2532], ["U", "3b", 0, 0, 0.5], ["Cl", "6c", 0, 0, 0.3224], ["Cl", "18f", 0.0171, 0.3163, 0.774]], "relaxed_in": "r²SCAN+U (U = 1 eV on uranium)", "starting_structure": "a calculated one from the Alexandria database"}, "ground_state": {"method": "r²SCAN+U", "program": "dft", "energy_above_hull_meV_per_atom": 48, "magnetic_order": "ferromagnetic", "kind_of_order_is_decided_in_this_method": false}, "notes_on_the_results": {"notes": ["Electrons, whose edge lies at the zone-boundary point k = (0.5, 0, 0.5): 43.5 mₑ in the ab plane and 250 along c, with a harmonic mean of 60. Their density-of-states mass, that of one band with both spins which would hold as many carriers as all their valleys do, is 19.4 mₑ. At the edge's own wavevector, the next band of its spin lies 0.06 eV higher. Among the states within 0.1 eV of the edge, that vertical distance falls to about 0.01 eV. The other spin's edge lies about 0.72 eV higher.", "Holes, whose edge lies at the zone-boundary point k = (0.5, 0, 0.5): 150 mₑ in the ab plane and 1700 along c, with a harmonic mean of 220. Their density-of-states mass, that of one band with both spins which would hold as many carriers as all their valleys do, is 28.8 mₑ. At the edge's own wavevector, the next band of its spin lies 0.03 eV lower. Among the states within 0.1 eV of the edge, that vertical distance falls to zero. The other spin's edge lies about 1.86 eV lower.", "HSE06 puts the conduction bottom at zone-boundary point k = (0, 0.5, 1), so the electrons' masses may differ from these.", "HSE06 puts the valence top at zone-boundary point k = (0, 0.5, 1), so the holes' masses may differ from these.", "The remaining notes are on the crystal's structure and ground state.", "The magnetic order is undecided, since the lowest states are too close to rank with confidence."], "on_the_method": {"known_error": "We have no test on magnets or on bands as narrow as its electrons' and holes', whose masses depend strongly on the functional and the U, and whose real carriers often hop as small polarons."}}, "run_times": {"this_property": ["r²SCAN+U single point with band energies, 6 runs (12 atoms, 196 k-points, spin-polarised): from 15 s (bands at 27 k-points) to 55 s (bands at 191 k-points) on 16 vCPUs, summing to 3.4 min.", "BoltzTraP2, band interpolation and Boltzmann transport (12 atoms, 9 bands, 221 irreducible k-points): 5 s on 4 vCPUs (AMD EPYC).", "Together these used 54 vCPU-minutes."]}}